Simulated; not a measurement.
{"formula": "CsRbNa2Br4", "space_group": "P2/m", "property": "orbital make-up of the electronic states", "method": {"name": "r²SCAN+rVV10, with Löwdin's projections of the states", "program": "our DFT code", "known_error": "In our tests on 61 crystals, our DFT code and VASP agreed within 0.05 eV on a centre and 1 point on a share nine times in ten, but another choice of orbitals often changes a share by 10 to 60% of itself, and typically moves a centre by 0.1 eV, or by 0.3 for an early metal's d and 0.7 for a metal's p."}, "notes": ["Our DFT code projects the states on free atoms' orbitals, made orthogonal by Löwdin's method, and our own script averages over energy, so counts and shares are approximate.", "A shell's centre is the mean energy of the middle 80% of its filled states, over all its element's atoms, and its marks are the means around their 10% and 90% points. Its count includes its share of the bonds, so a formally empty shell has one too.", "Energies are from the valence-band top, and states are counted down to −17 eV. A shell may have gaps between its marks, so its centre is a mean and needn't be a level. Weight in a distant band can pull a mark far out, and the centre too.", "The shares of the highest filled and the lowest empty state are means over any states that are degenerate with them. Those within 0.3 eV can differ, since a flatter band nearby can outweigh that state.", "The empty d shell of Cs isn't projected on, so the other atoms' shares take in part of that weight.", "These states are calculated without spin–orbit coupling, which would split Br 4p, Cs 5p and Rb 4p.", "The remaining notes are on the crystal's structure and ground state.", "The gap of a halide in r²SCAN+rVV10 is typically 25 to 35% too narrow, by our tests."], "caution": "Some of these results are doubtful; see the notes after them.", "structure": {"cell": {"a": 7.78, "b": 4.477, "c": 8.156, "beta": 108.45}, "sites": [["Cs", "1a", 0, 0, 0], ["Rb", "1e", 0.5, 0.5, 0], ["Na", "1f", 0, 0.5, 0.5], ["Na", "1g", 0.5, 0, 0.5], ["Br", "2m", 0.243, 0, 0.7076], ["Br", "2n", 0.2731, 0.5, 0.2986]], "relaxed_in": "r²SCAN+rVV10", "starting_structure": "a calculated one from the Alexandria database"}, "values": {"filled_shells": {"Cs 5p": {"electrons_per_atom": 6.0, "centre_eV": -6.51, "lower_mark_eV": -6.7, "upper_mark_eV": -6.2}, "Rb 4p": {"electrons_per_atom": 6.0, "centre_eV": -9.2, "lower_mark_eV": -9.3, "upper_mark_eV": -9.1}, "Br 4p": {"electrons_per_atom": 5.8, "centre_eV": -0.67, "lower_mark_eV": -1.4, "upper_mark_eV": -0.2}}, "shares_within_0.3_eV_of_the_valence_band_top_percent": {"Br 4p": 97, "the rest": 3}, "shares_within_0.3_eV_of_the_conduction_band_bottom_percent": {"Br 4p": 3, "the rest": 97}, "shares_of_the_highest_filled_state_percent": {"Br 4p": 97, "the rest": 3}, "shares_of_the_lowest_empty_state_percent": {"Br 4p": 1, "the rest": 99}}, "ground_state": {"method": "r²SCAN+rVV10", "program": "our DFT code", "energy_above_hull_meV_per_atom": 52, "magnetic_order": "none"}, "notes_on_the_results": {"notes": ["The highest energy at which Cs 5p holds most of the states is −6.32 eV, and the next band begins 4.65 eV above that. The highest energy at which Rb 4p holds most of the states is −9.07 eV, and the next band begins 2.25 eV above that.", "The rest of the states lies in shells that aren't named, such as most elements' outer s, or in no orbital, as between the atoms. At the conduction-band bottom it is so large that the named shells are a poor description. Most metals' empty p shells aren't projected on, so their neighbours' counts and shares take in part of that weight."]}, "run_times": {"this_property": ["Our DFT code, r²SCAN+rVV10 single point with density of states (8 atoms, 96 k-points, 728-point k-mesh for the density of states): 25 s on 16 vCPUs (Intel Xeon)."]}}